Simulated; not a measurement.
{"formula": "KCrZrS4", "space_group": "Pm", "property": "band gap", "method": {"name": "HSE06, without phonons or spin–orbit coupling", "program": "dft", "known_error": "In our tests on 44 magnetic insulators of 3d metals, HSE06 missed the measured gap, mostly an edge of absorption, by 0.7 eV on average, and was usually too wide."}, "notes": ["Whether the gap is direct is judged in the zone of the magnetic cell, which is twice as large as the crystal's primitive cell and folds its bands.", "HSE06 can open a false gap in a magnetic chalcogenide, pnictide or intermetallic compound of V, Cr, Fe, Co or Ni that is really a metal, or make a real gap far too wide: in one of our tests three times the measured one.", "The remaining notes are on the crystal's structure and ground state.", "r²SCAN can choose the wrong magnetic order, or give one to a crystal that really has none."], "structure": {"cell": {"a": 6.143, "b": 3.663, "c": 7.861, "beta": 104.99}, "sites": [["K", "1a", 0, 0, 0], ["Cr", "1a", 0.1425, 0, 0.5073], ["Zr", "1b", 0.6427, 0.5, 0.5034], ["S", "1a", 0.53, 0, 0.693], ["S", "1a", 0.7576, 0, 0.3161], ["S", "1b", 0.0533, 0.5, 0.6857], ["S", "1b", 0.2319, 0.5, 0.3274]], "relaxed_in": "r²SCAN", "starting_structure": "a guess, made by putting other elements into another crystal's structure, and relaxing or resizing it with learned potentials"}, "values": {"band_gap_eV": 1.96, "gap_type": "indirect, but nearly direct", "least_direct_gap_eV": 1.98}, "ground_state": {"method": "r²SCAN", "program": "dft", "energy_above_hull_meV_per_atom": 0, "band_gap_eV": 1.46, "magnetic_order": "antiferromagnetic"}, "run_times": {"this_property": ["HSE06 single point with band energies (14 atoms, 30 k-points, bands at 9 k-points, spin-polarised): 83 s on 16 vCPUs (Intel Xeon).", "PBEsol+U single point (14 atoms, 8 k-points, spin-polarised): 10 s on 4 vCPUs (Intel Xeon).", "HSE06 single point (14 atoms, 30 k-points, spin-polarised): 43 s on 16 vCPUs (Intel Xeon).", "Together these used 34 vCPU-minutes."]}}